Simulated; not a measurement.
{"formula": "LuCo3B2", "space_group": "P6/mmm", "property": "relaxed structure and ground state", "method": {"name": "r²SCAN", "program": "VASP 6.6.1", "in_general": "The crystal is relaxed with density functional theory in VASP, a plane-wave PAW code, using r²SCAN, a meta-GGA functional, with spin. DFT starts from a learned potential's guess (PET-MAD or PET-OMat) where that lies near the starting structure, and from the starting structure too where the guess goes far. A few collinear magnetic orders are tried wherever a moment survives, and the relaxation keeps the starting symmetry unless such an order lowers it. All this is at 0 K, for perfectly ordered crystals, without zero-point energy, spin–orbit coupling, a Hubbard U or long-range dispersion forces. VASP gives the energies, forces and stresses, and our own optimiser moves the atoms and the cell, with the stress corrected for the finite cutoff.", "caveats": ["In our tests r²SCAN made most magnetic metals' net moments too large, a few by over half. A weak moment can be several times too large, and even a large one may not be real.", "r²SCAN puts the magnetic metals Cr, Fe and Co too low in energy beside many of their compounds, so one that has been made can seem unstable, most of all where that element is among its competing phases. In our tests, the formation energies of CoSb, Co₂P, Zr₂Co, HfCo₂, FeGe, FeSi and Cr₃Si lay about 0.1 to 0.2 eV per atom above measured ones, but those of Pt's alloys with Cr or Fe (CrPt₃, FePt, FePt₃ and Fe₃Pt) lay about as far below."]}, "notes": ["r²SCAN puts the magnetic metals Cr, Fe and Co too low in energy beside many of their compounds, so one that has been made can seem unstable, most of all where that element is among its competing phases. In our tests, the formation energies of CoSb, Co₂P, Zr₂Co, HfCo₂, FeGe, FeSi and Cr₃Si lay about 0.1 to 0.2 eV per atom above measured ones, but those of Pt's alloys with Cr or Fe (CrPt₃, FePt, FePt₃ and Fe₃Pt) lay about as far below.", "In our tests r²SCAN made most magnetic metals' net moments too large, a few by over half. A weak moment can be several times too large, and even a large one may not be real."], "structure": {"cell": {"a": 4.971, "c": 2.936}, "sites": [["Lu", "1a", 0, 0, 0], ["Co", "3g", 0.5, 0, 0.5], ["B", "2c", "1/3", "2/3", 0]], "relaxed_in": "r²SCAN", "starting_structure": "a measured one from the Crystallography Open Database", "before_relaxation": {"space_group": "P6/mmm", "cell": {"a": 4.959, "c": 3.035}, "sites": [["Lu", "1a", 0, 0, 0], ["Co", "3g", 0.5, 0, 0.5], ["B", "2c", "1/3", "2/3", 0]]}}, "values": {"volume_Å3_per_atom": 10.47, "density_g_per_cm3": 9.87, "formation_energy_eV_per_atom": -0.436, "cohesive_energy_eV_per_atom": 5.56, "band_gap_eV": 0.0, "magnetic_order": "ferrimagnetic", "net_spin_moment_μB_per_formula_unit": 0.29, "largest_atomic_spin_moment_μB": 0.58}, "measured": ["Measured at an unlisted temperature: a = 4.959 Å and c = 3.035 Å (Dopovidi Akademii Nauk Ukrains'koi RSR, Seriya A: Fiziko-Tekhnichni ta Matematichni Nauki, page 939, 1969; COD 1510620). The relaxed volume is 2.8% smaller."], "notes_on_the_results": {"notes": ["Relaxed LuCo₃B₂: space group P6/mmm, 6 atoms in the primitive cell, 10.47 Å³ per atom, 9.87 g/cm³", "Neighbours: Lu has 6 B at 2.87 Å, 12 Co at 2.89 Å and 2 Lu at 2.94 Å. Co has 4 B at 2.05 Å, 4 Co at 2.49 Å and 4 Lu at 2.89 Å. B has 6 Co at 2.05 Å and 3 Lu at 2.87 Å [BCo₆Lu₃ tricapped trigonal prism].", "Formation energy: −0.436 eV per atom, from hcp Lu (space group P6_3/mmc, ferromagnetic in r²SCAN, unlike the real metal; the moments lower it by about 25 meV per atom), ferromagnetic fcc Co (space group Fm-3m, lower in r²SCAN than its usual form) and α-rhombohedral B (space group R-3m).", "Magnetism: ferrimagnetic, with a net moment of 0.29 μB per formula unit (μ₀M = 0.054 T). Spins are opposed in 2/3 of the Co–Co pairs at 2.49 Å and in none at 2.94 Å. The moments within atomic spheres, whose radii are about 0.4 of each atom's shortest bond and so grow with it, are Co 0.48 and −0.58 μB.", "This is the lowest state found from seven collinear starts. On the structure relaxed from parallel spins, rougher runs with fewer k-points give the states these energies in meV per Co, by the share of Co–Co pairs that are opposed: this order (2/3 at 2.49 Å), −8.6; 1/3 at 2.49 Å, −5.3; parallel (0.4 μB on Co), 0; no moments, +21. With each relaxed and with the full k-points, this state lies 8.4 meV per Co below parallel spins.", "Band gap (r²SCAN): none, so it is a metal. The density of states at the Fermi level, averaged over about 0.1 eV, is 0.36 per eV per atom. Its spin polarisation is 7%, in favour of the minority spin."], "on_the_method": {"caveats": ["Its ground state is ferrimagnetic by opposed spins, unequal in size or number, on sites that are all alike in the starting structure."]}}, "run_times": {"this_calculation": ["VASP, r²SCAN single point, 9 runs: from 62 s (6 atoms, 96 k-points, spin-polarised, light settings) to 13 min (12 atoms, 294 k-points, spin-polarised, light settings) on 4 vCPUs, summing to 37 min.", "VASP, r²SCAN single point, 5 runs (spin-polarised): from 4.4 min (12 atoms, 264 k-points, light settings) to 16 min (12 atoms, 448 k-points) on 16 vCPUs, summing to 51 min.", "The learned potential PET-OMat, finite-difference Hessian to precondition DFT's relaxation, 2 runs (6 atoms): 8 s each on 4 vCPUs (Intel Xeon).", "VASP, r²SCAN relaxation, 2 runs (6 atoms, spin-polarised, 2 steps): 4.8 min (360 k-points) and 10 min (896 k-points) on 16 vCPUs (AMD EPYC).", "VASP, r²SCAN single point with band energies (6 atoms, 896 k-points, bands at 289 k-points, spin-polarised): 12 min on 16 vCPUs (AMD EPYC).", "Together these used 23 vCPU-hours."]}}